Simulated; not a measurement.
{"formula": "BaCa2MgCu", "space_group": "P4/mmm", "property": "Bader charges", "method": {"name": "r²SCAN, with Bader's analysis of the density", "program": "our DFT code", "known_error": "In our tests on over 100 crystals, our DFT code's and VASP's mean charges of an element differed by 0.01 e in the median, and by about 0.3 e at most, in perchlorates, where our DFT code's match a calculation with all the electrons."}, "notes": ["A Bader charge is not an oxidation state: in a salt it's usually smaller, and in an alloy it also counts how the atoms share the space.", "Our own script averages the atoms' charges, and gives any maximum of the density on a bond between two like atoms of a non-metal or metalloid to those atoms.", "Electrons between the atoms, as in an electride, count as an atom's unless the density has a maximum there.", "The remaining notes are on the crystal's structure and ground state.", "r²SCAN can give a metal moments that are too large, or that the real one lacks, and can choose the wrong order."], "caution": "The crystal's structure or ground state is in some doubt; see the notes after the results.", "structure": {"cell": {"a": 5.678, "c": 5.324}, "sites": [["Ba", "1a", 0, 0, 0], ["Ca", "2e", 0, 0.5, 0.5], ["Mg", "1c", 0.5, 0.5, 0], ["Cu", "1d", 0.5, 0.5, 0.5]], "relaxed_in": "r²SCAN", "starting_structure": "a calculated one from the Alexandria database"}, "values": {"mean_charges_e": {"Ba": 0.67, "Ca": 1.11, "Mg": 0.64, "Cu": -3.27}, "mean_basin_volumes_Å3": {"Ba": 41.3, "Ca": 21.0, "Mg": 23.4, "Cu": 60.6}, "electrons_outside_the_atoms_per_formula_unit": 0.25}, "ground_state": {"method": "r²SCAN", "program": "our DFT code", "energy_above_hull_meV_per_atom": 93, "magnetic_order": "ferromagnetic", "kind_of_order_is_decided_in_this_method": false}, "notes_on_the_results": {"notes": ["The density has maxima away from the nuclei, whose 0.25 electrons per formula unit belong to no atom.", "The basins leave out 3% of the cell, where the density is under 0.001 electrons per bohr³ or belongs to no atom.", "The remaining notes are on the crystal's structure and ground state.", "The magnetic order is undecided, since the lowest states are too close to rank with confidence."]}, "run_times": {"this_property": ["Our DFT code, r²SCAN single point with Bader charges (5 atoms, 500 k-points, spin-polarised): 5.0 min on 4 vCPUs (AMD EPYC)."]}}